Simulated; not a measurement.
{"formula": "Eu", "space_group": "P4/nmm", "property": "relaxed structure and ground state", "method": {"name": "RPBE", "program": "dft", "in_general": "The crystal is relaxed with density functional theory in a plane-wave PAW code, using RPBE, a GGA functional, with spin. DFT starts from a learned potential's guess (PET-MAD or PET-OMat) where that lies near the starting structure, and from the starting structure too where the guess goes far. A few collinear magnetic orders are tried wherever a moment survives, and the relaxation keeps the starting symmetry unless such an order lowers it. All this is at 0 K, for perfectly ordered crystals, without zero-point energy, spin–orbit coupling, a Hubbard U or long-range dispersion forces."}, "notes": ["Eu's 4f electrons are in the valence. Functionals often place such levels poorly, and we haven't tested RPBE on them."], "values": {"volume_Å3_per_atom": 45.77, "density_g_per_cm3": 5.51, "formation_energy_eV_per_atom": -0.001, "band_gap_eV": 0.0, "magnetic_order": "antiferromagnetic", "net_spin_moment_μB_per_formula_unit": 0.0, "largest_atomic_spin_moment_μB": 7.23}, "structure": {"origin_choice": 2, "cell": {"a": 3.992, "c": 5.743}, "sites": [["Eu", "2c", 0.25, 0.25, 0.2382]], "relaxed_in": "RPBE", "starting_structure": "a measured one from the Crystallography Open Database", "before_relaxation": {"space_group": "Im-3m", "cell": {"a": 4.551}, "sites": [["Eu", "2a", 0, 0, 0]]}}, "measured": ["The calculation began from the structure of COD 9008534 (Wyckoff, Crystal Structures, volume 1, 1963)."], "notes_on_the_results": {"notes": ["Relaxed Eu: space group P4/nmm, 2 atoms in the primitive cell, 45.77 Å³ per atom, 5.51 g/cm³", "The crystal began in space group Im-3m with 1 atom in the primitive cell, and lost some of that symmetry.", "Neighbours: Eu has 12 Eu (4 at 3.93, 4 at 3.99 and 4 at 4.12 Å) [cuboctahedron].", "Formation energy: −0.001 eV per atom, from hcp Eu (space group P6_3/mmc, ferromagnetic in RPBE; RPBE puts this form 24 meV per atom lower than bcc Eu).", "Magnetism: antiferromagnetic, with no net moment. Spins are parallel out to 3.99 Å, and opposed in all of the Eu–Eu pairs at 4.12 Å and in none at 5.65 Å. The spins form (001) layers 2.7 to 3.0 Å apart, two up and two down. In the usual cubic axes of the undistorted crystal, they are (100) layers. The moments within atomic spheres, whose radii are about 0.4 of each atom's shortest bond and so grow with it, are Eu ±7.23 μB.", "This is the lowest state found from five collinear starts. On the structure to which parallel spins first relaxed, rougher runs with fewer k-points give the states these energies in meV per Eu, by the share of Eu–Eu pairs that are opposed: this order (half at 3.92 Å and 1/3 at 4.53 Å), −13.7; parallel, 0; half at 3.92 Å and 2/3 at 4.53 Å, +6.5; half at 3.92 Å and all at 4.53 Å, +17.0; all at 3.92 Å and none at 4.53 Å, +34. With each relaxed and with the full k-points, this state lies 8.6 meV per Eu below parallel spins.", "Parallel spins gain 16.2 meV per Eu by a distortion that changes the crystal's symmetry, to which an opposed order led, and the comparison allows for that.", "Band gap (RPBE): none, so it is a metal. The density of states at the Fermi level, averaged over about 0.1 eV, is 1.61 per eV per atom."]}, "run_times": {"this_calculation": ["The learned potential PET-OMat, first guess at the structure, which DFT may not use (1 atom): 11 s on 4 vCPUs (AMD EPYC).", "RPBE single point, 9 runs (spin-polarised): from 2 s (1 atom, 6×6×6 k-mesh) to 30 s (2 atoms, 864 k-points, light settings) on 4 vCPUs, summing to 90 s.", "RPBE relaxation, 7 runs (spin-polarised): from 15 s (4 atoms, 196 k-points, 4 steps) to 3.7 min (4 atoms, 192 k-points, 27 steps) on 4 vCPUs, summing to 8.2 min.", "RPBE relaxation, 3 runs (spin-polarised): from 25 s (2 atoms, 4,000 k-points, 4 steps) to 88 s (4 atoms, 2,000 k-points, 6 steps) on 16 vCPUs (AMD EPYC), summing to 3.0 min.", "RPBE single point with band energies (4 atoms, 2,000 k-points, bands at 126 k-points, spin-polarised): 15 s on 16 vCPUs (AMD EPYC).", "Together these used 92 vCPU-minutes."]}}